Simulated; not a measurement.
{"formula": "C5H7ClNO4PZn", "space_group": "P2_1/c", "property": "Bader charges", "method": {"name": "r²SCAN+rVV10, with Bader's analysis of the density", "program": "our DFT code", "known_error": "In our tests on over 100 crystals, our DFT code's and VASP's mean charges of an element differed by 0.01 e in the median, and by about 0.3 e at most, in perchlorates, where our DFT code's match a calculation with all the electrons."}, "notes": ["Sites are numbered by element in the order of the structure's list, and are given only where an element's atoms differ by 0.05 e or more.", "A Bader charge is not an oxidation state: in a salt it's usually smaller, and in an alloy it also counts how the atoms share the space.", "Our own script averages the atoms' charges, and gives any maximum of the density on a bond between two like atoms of a non-metal or metalloid to those atoms.", "The remaining notes are on the crystal's structure and ground state.", "The gap in r²SCAN+rVV10 is typically 20 to 30% too narrow, by our tests."], "values": {"mean_charges_e": {"N": -1.37, "H": 0.27, "Zn": 1.35, "C": 0.2, "P": 3.88, "O": -1.51, "Cl": -0.7}, "charges_of_unlike_sites_e": {"H1": 0.1, "H2": 0.13, "H3": 0.15, "H4": 0.13, "H5": 0.54, "H6": 0.16, "H7": 0.66, "C1": 0.01, "C2": -0.02, "C3": 0.48, "C4": 0.05, "C5": 0.48, "O1": -1.53, "O2": -1.53, "O3": -1.47, "O4": -1.52}, "mean_basin_volumes_Å3": {"N": 13.4, "H": 4.7, "Zn": 11.0, "C": 10.6, "P": 2.8, "O": 16.7, "Cl": 33.7}}, "structure": {"cell": {"a": 11.105, "b": 9.323, "c": 8.667, "beta": 107.94}, "sites": [["N", "4e", 0.233, 0.0823, 0.0188], ["H", "4e", 0.0126, 0.2524, 0.1352], ["H", "4e", 0.0256, 0.0221, 0.2895], ["H", "4e", 0.1584, 0.2145, 0.4676], ["H", "4e", 0.178, 0.6674, 0.762], ["H", "4e", 0.2919, 0.1003, 0.9476], ["H", "4e", 0.3061, 0.6214, 0.5738], ["H", "4e", 0.4396, 0.7142, 0.3463], ["Zn", "4e", 0.3638, 0.0202, 0.6529], ["C", "4e", 0.0772, 0.1675, 0.1281], ["C", "4e", 0.0846, 0.039, 0.212], ["C", "4e", 0.1548, 0.1877, 0.0327], ["C", "4e", 0.1681, 0.567, 0.6969], ["C", "4e", 0.2413, 0.5436, 0.5965], ["P", "4e", 0.4616, 0.2142, 0.4118], ["O", "4e", 0.3663, 0.1265, 0.4651], ["O", "4e", 0.4018, 0.1415, 0.8456], ["O", "4e", 0.4163, 0.7582, 0.4383], ["O", "4e", 0.489, 0.6355, 0.212], ["Cl", "4e", 0.1709, 0.5677, 0.1206]], "relaxed_in": "r²SCAN+rVV10", "starting_structure": "a measured one from the Crystallography Open Database"}, "ground_state": {"method": "r²SCAN+rVV10", "program": "our DFT code", "energy_above_hull_meV_per_atom": 125, "magnetic_order": "none"}, "notes_on_the_results": {"notes": ["The remaining notes are on the crystal's structure and ground state.", "Its volume ends 5% smaller than in the measured structure from which it began. The calculation leaves out thermal and zero-point expansion."]}, "run_times": {"this_property": ["Our DFT code, r²SCAN+rVV10 single point with Bader charges (80 atoms, 48 k-points): 68 s on 16 vCPUs (AMD EPYC)."]}}